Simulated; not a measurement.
{"formula": "Ba2Mn3Sb2O2", "space_group": "I4/mmm", "property": "surface energy and work function", "of": {"face": "(0 0 1)", "terminations": ["half a plane of Ba, with MnO2 at 1.73 Å beneath it as cut", "half a plane of Ba, with Sb at 1.85 Å beneath it as cut"]}, "method": {"name": "r²SCAN on a slab", "program": "dft", "known_error": "In our r²SCAN tests on four faces of Fe and Ni, work functions were 0.25 to 1.0 eV too low, and Fe's mean surface energy matched measurement; other magnets' are untested."}, "notes": ["Those differ slightly, which adds to the error of any difference between the runs, and can by itself fail a check.", "The slab was started in the crystal's magnetic order, and no other was tried at the face.", "The surface stress is rough: in our test on one face of a metal, it went from 0.8 to 1.9 N/m with the mesh and the thickness.", "The moments are sizes, for each element's outermost atoms, however deep those lie. Each is within a sphere whose radius is about 0.4 of its atom's shortest bond, so a change in that bond at the face changes the value by that alone.", "The cut leaves half of one plane on each side, and a face that ends in a whole plane can have very different values.", "The cut breaks 10.6 Ba–O (2.77 to 2.78 Å) and 10.6 Ba–Sb (3.58 Å) bonds per nm², for the two new faces together.", "The slab's two sides differ, so its energy and stress are their means, and any pair of numbers is in the order of the terminations.", "The slab is bare and stoichiometric. A learned potential (PET-OMat) chose its cut and starting positions, from which r²SCAN relaxed it, with its middle held. A reconstruction may have been missed, and no other thickness was tried.", "The values leave out spin–orbit coupling.", "The remaining notes are on the crystal's structure and ground state.", "r²SCAN can give a metal moments that are too large, or that the real one lacks, and can choose the wrong order.", "r²SCAN's large moments on Mn made several metals' volumes over 5% too large in our tests."], "caution": "The crystal's structure or ground state is in some doubt; see the notes after the results.", "structure": {"cell": {"a": 4.337, "c": 20.983}, "sites": [["Ba", "4e", 0, 0, 0.4176], ["Mn", "2a", 0, 0, 0], ["Mn", "4d", 0, 0.5, 0.25], ["Sb", "4e", 0, 0, 0.1706], ["O", "4c", 0, 0.5, 0]], "relaxed_in": "r²SCAN", "starting_structure": "a calculated one from the Materials Project", "slab": {"atoms": 36, "thickness_A": 21.0, "surface_cell": {"a": 4.34, "b": 8.66, "gamma": 90.0}}}, "values": {"mean_surface_energy_J_per_m2": 0.87, "work_function_eV": [1.92, 1.34], "mean_tensile_surface_stress_averaged_over_directions_N_per_m": 0.2, "outer_atoms_move_out_from_slab_middle_A": [{"Ba": -0.19}, {"Ba": -0.53}], "moment_within_spheres_of_topmost_atoms_μB": [{"Mn": 3.98}, {"Mn": 4.1}], "their_moment_within_spheres_in_the_crystal_μB": [{"Mn": 4.09}, {"Mn": 4.1}]}, "ground_state": {"method": "r²SCAN", "program": "dft", "energy_above_hull_meV_per_atom": 9, "magnetic_order": "antiferromagnetic"}, "notes_on_the_results": {"notes": ["The remaining notes are on the crystal's structure and ground state.", "In its magnetic order, a distortion shifts atoms by up to 0.01 Å, which is averaged out in the structure that is given.", "The ground state's bands, in r²SCAN, touch or overlap only slightly, and that functional can close a real gap."]}, "run_times": {"this_property": ["The learned potential PET-OMat, first guess at the structure, which DFT may not use (18 atoms): 9 s on 4 vCPUs (AMD EPYC).", "The learned potential PET-OMat, screening and relaxations of candidate slabs, 5 runs: from 42 s (at most 117 atoms, 1 face) to 4.2 min (at most 96 atoms, 12 faces) on 16 vCPUs, summing to 7.9 min.", "r²SCAN relaxation in a fixed cell, 4 runs (54 atoms, 18 k-points, spin-polarised, cell with vacuum): from 5.9 min (6 steps) to 7.9 min (7 steps) on 16 vCPUs (AMD EPYC), summing to 28 min.", "r²SCAN single point, 7 runs (spin-polarised): from 44 s (18 atoms, 702 k-points) to 5.2 min (54 atoms, 39 k-points, cell with vacuum) on 16 vCPUs (AMD EPYC), summing to 21 min.", "r²SCAN relaxation in a fixed cell (36 atoms, 45 k-points, spin-polarised, cell with vacuum, 7 steps): 31 min on 16 vCPUs (AMD EPYC).", "r²SCAN single point (36 atoms, 91 k-points, spin-polarised, cell with vacuum): 22 min on 16 vCPUs (AMD EPYC).", "Together these used 30 vCPU-hours.", "These runs were for 5 cuts of its faces together."]}}